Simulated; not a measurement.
{"formula": "NiCu3Ga2", "space_group": "C2/m", "property": "optical response and colour of a metal", "method": {"name": "r²SCAN", "program": "dft", "known_error": "In our tests on 21 metals, its reflectance near 633 nm missed the measured one by 4 percentage points in the median, but by 19 to 28 in copper, TiN and AuAl₂, and in an earlier test by 38 in VN."}, "notes": ["The spectrum is that of independent particles, without local fields or spin–orbit coupling. The free electrons' damping isn't calculated, but taken as 0.1 eV. The transitions between bands are smeared by 0.1 eV, and their lifetimes, which would smooth peaks and dips, are left out.", "A reflectance is a flat surface's at normal incidence, and the colour is that of its mirror reflection in daylight. They and ε are means over polarisations. The film is free-standing and has that mean ε, and the sunlight is AM1.5G. The sphere is far smaller than the wavelength, and a value for a range is a mean over photon energy.", "r²SCAN puts the filled d bands of Cu too high, so any transitions from them begin too low, in a true metal by some tenths of an eV.", "The lowest plasmon is taken as the first energy at which ε₁ rises through zero with an ε₂ under 2, or under 5 if that zero is sharp. The strongest peak of energy loss can lie far higher. Over 8 eV ε₁ often grazes zero, so the plasmon can be many eV wide, and another zero could have counted. Its energy hasn't been tested against measurement."], "structure": {"cell": {"a": 11.39, "b": 3.48, "c": 8.288, "beta": 115.87}, "sites": [["Ni", "4i", 0.1262, 0, 0.0999], ["Cu", "4i", 0.0451, 0, 0.3781], ["Cu", "4i", 0.2878, 0, 0.621], ["Cu", "4i", 0.3766, 0, 0.3803], ["Ga", "4i", 0.2096, 0, 0.8605], ["Ga", "4i", 0.4813, 0, 0.1423]], "relaxed_in": "r²SCAN", "starting_structure": "a calculated one from the Alexandria database"}, "values": {"unscreened_plasma_energy_of_free_electrons_eV": 6.36, "least_unscreened_plasma_energy_over_polarisations_eV": 5.48, "polarisation_of_plasmon_and_onset": "in the direction in which the crystal conducts best", "lowest_plasmon_eV": 15.11, "interband_onset_eV": null, "reflectance_percent": {"450 nm": 54, "550 nm": 57, "633 nm": 58, "650 nm": 59}, "permittivity_at_633_nm": {"ε1": -6.0, "ε2": 15}, "interband_ε2": {"0.5 eV": 99, "0.75 eV": 54, "1 eV": 23, "1.25 eV": 13, "1.5 eV": 13, "2 eV": 15, "3 eV": 13, "5 eV": 9.1}, "plasmonic_quality_−ε1/ε2_at_633_nm": 0.39, "colour_CIELAB": {"L*": 80, "a*": 0, "b*": 2, "C*": 2}, "sunlight_absorbed_by_an_opaque_piece_percent": 30, "daylight_through_a_10_nm_film_percent": 27, "width_of_hyperbolic_range_eV": 0.0, "absorption_of_a_small_sphere_in_water_um2_per_um3": {"400 to 700 nm": 18, "700 to 1350 nm": 4.5}, "mean_interband_ε2_from_800_to_2500_nm": 34}, "ground_state": {"method": "r²SCAN", "program": "dft", "energy_above_hull_meV_per_atom": 100, "magnetic_order": "none"}, "notes_on_the_results": {"notes": ["The free electrons' plasma energy is 6.36 eV (7.1 along b, 6.4 at 16° from a and 5.5 at 42° from c). The plasmon is given for light polarised in the direction in which the crystal conducts best. With the transitions between bands, the lowest plasmon lies at 15.11 eV, where that polarisation's ε₁ rises through zero and ε₂, with the free electrons' part, is 0.98.", "Up to 8 eV, the mean ε₂ of the transitions between bands has a local peak of 16 at 2.2 eV. For light polarised in the direction in which the crystal conducts best, the ε₂ of the transitions between bands is already over 1 at 0.3 eV, the lowest energy that is looked at, so no onset is given. A clear window, in which it stays under 1 just above the plasmon, is looked for only where the plasmon lies under 5 eV.", "At 633 nm, by axis, ε is −8.4 + 17i at 50° from c, −7.2 + 15i along b and −2.3 + 13i at 24° from a. Depending on the polarisation, the reflectance runs from 51 to 62%, a contrast of 11 points.", "The absorption of a small sphere of it in water has no strong, clear peak between 0.5 and 5 eV, but rises to 58 μm² per μm³ by 5 eV. The sphere's plasmon needs ε₁ near −3.5 and a small ε₂."]}, "run_times": {"this_property": ["r²SCAN single point with independent-particle optics (12 atoms, 432 k-points, 162 bands, k·p interpolation between the k-points): 97 s on 16 vCPUs (Intel Xeon)."]}}